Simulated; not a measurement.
{"formula": "LiPO3", "space_group": "P2_1/c", "property": "elastic stiffness", "method": {"name": "r²SCAN, from the stresses under strains of about 1% with the atoms relaxed, at 0 K", "program": "dft", "known_error": "In our tests of r²SCAN on semiconductors and insulators without moments, the bulk modulus was typically 6% from the measured one (167 crystals), and the shear modulus 4%, mostly too high (57)."}, "notes": ["The constants are the independent ones, in Voigt's notation, with x along a and y in the plane of a and b.", "The first three moduli are a polycrystal's, as Hill's means of Reuss's and Voigt's bounds, and they give the sound speeds and the Debye temperature. The hydrostatic bulk modulus is a single crystal's, in the limit of zero pressure. The minimum conductivity is Cahill's estimate of what vibrations alone would carry in the same solid fully disordered, at high temperature, and isn't the crystal's.", "An elastically stable crystal can still have unstable vibrations.", "The remaining notes are on the crystal's structure and ground state.", "The gap in r²SCAN is typically 20 to 30% too narrow, by our tests."], "caution": "Some of these results are doubtful; see the notes after them.", "structure": {"cell": {"a": 5.345, "b": 16.985, "c": 8.808, "beta": 117.03}, "sites": [["Li", "4e", 0.0967, 0.1904, 0.2804], ["Li", "4e", 0.0716, 0.5204, 0.3705], ["Li", "4e", 0.1844, 0.1569, 0.9435], ["P", "4e", 0.3823, 0.599, 0.1893], ["P", "4e", 0.3801, 0.6909, 0.9045], ["P", "4e", 0.4969, 0.5634, 0.7201], ["O", "4e", 0.1306, 0.7186, 0.7498], ["O", "4e", 0.1567, 0.6034, 0.2441], ["O", "4e", 0.1885, 0.5586, 0.6045], ["O", "4e", 0.26, 0.6328, 0.0001], ["O", "4e", 0.3078, 0.0669, 0.8577], ["O", "4e", 0.3335, 0.1323, 0.1986], ["O", "4e", 0.4165, 0.2466, 0.4705], ["O", "4e", 0.4168, 0.5087, 0.1478], ["O", "4e", 0.4324, 0.1341, 0.6487]], "relaxed_in": "r²SCAN", "starting_structure": "a measured one from the Crystallography Open Database"}, "values": {"bulk_modulus_GPa": 35.1, "shear_modulus_GPa": 18.3, "young_modulus_GPa": 46.8, "poisson_ratio": 0.28, "elastically_stable": true, "elastic_constants_GPa": {"C11": 91.1, "C12": 12.3, "C13": 28.0, "C22": 80.6, "C23": 13.7, "C33": 47.6, "C44": 7.3, "C55": 31.5, "C66": 13.7, "C15": -5.2, "C25": -1.2, "C35": -0.7, "C46": 1.2}, "density_g_per_cm3": 2.4, "hydrostatic_bulk_modulus_GPa": 33.8, "bulk_modulus_bounds_GPa": [33.8, 36.4], "shear_modulus_bounds_GPa": [15.1, 21.5], "universal_anisotropy_index": 2.2, "bulk_over_shear_modulus": 1.92, "young_moduli_along_x_y_z_GPa": [73.7, 76.4, 37.7], "linear_compressibilities_along_x_y_z_per_TPa": [5.1, 9.03, 15.4], "longitudinal_sound_speed_km_per_s": 4.98, "transverse_sound_speed_km_per_s": 2.76, "mean_sound_speed_km_per_s": 3.08, "debye_temperature_K": 401, "minimum_lattice_thermal_conductivity_W_per_m_K": 1.1}, "measured": ["Measured on LiPO3 (amorphous): Poisson's ratio 0.28 (293 K).", "Measured on LiPO3 (amorphous): Young's modulus 46.3 GPa (293 K).", "Measured on LiPO3 (amorphous): bulk modulus 35.1 GPa (293 K).", "Measured on LiPO3 (monoclinic, P2/c): density 2.461 g/cm³."], "ground_state": {"method": "r²SCAN", "program": "dft", "energy_above_hull_meV_per_atom": 0, "magnetic_order": "none"}, "notes_on_the_results": {"notes": ["The crystal is so anisotropic that its polycrystal's shear modulus, and what follows from that, is only a rough guide."]}, "run_times": {"this_property": ["r²SCAN relaxation in a fixed cell for the elastic constants, 9 runs (60 atoms, 30 k-points): from 36 s (7 steps) to 2.5 min (8 steps) on 16 vCPUs, summing to 13 min."]}}